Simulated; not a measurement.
{"formula": "CsBrF", "space_group": "I4/mmm", "property": "spin–orbit splittings at the band edges", "method": {"name": "r²SCAN with spin–orbit coupling", "program": "dft", "known_error": "In our tests on 11 semiconductors with no atom heavier than tellurium, r²SCAN's split-off energies were typically 5% under the measured ones (in Carrier and Wei, arXiv:cond-mat/0403409), while its gaps are usually too narrow, and its spin splittings have had only one test against measurement (Sakano et al., arXiv:1205.3005)."}, "notes": ["The bands, and so the gap, were made self-consistent with spin–orbit coupling, with no atom moved.", "The crystal has an inversion, which with time reversal keeps every level twofold, so no band's spins are split.", "Coordinates of k are in the reciprocal axes of the conventional cell.", "The remaining notes are on the crystal's structure and ground state.", "The gap of a halide in r²SCAN+rVV10 is typically 25 to 35% too narrow, by our tests."], "structure": {"cell": {"a": 4.238, "c": 19.89}, "sites": [["Cs", "4e", 0, 0, 0.1697], ["Br", "4e", 0, 0, 0.44], ["F", "4e", 0, 0, 0.3158]], "relaxed_in": "r²SCAN+rVV10", "starting_structure": "a calculated one from the Materials Project"}, "values": {"r²SCAN_gap_without_the_coupling_eV": 2.88, "r²SCAN_gap_with_the_coupling_eV": 2.79, "valence_top_at": "zone-boundary point k = (0, 0, 1)", "conduction_bottom_at": "zone-boundary point k = (0, 0, 1)", "valence_spin_splitting_meV": 0, "valence_spin_splitting_coefficient_α_eV_Å": 0, "conduction_spin_splitting_meV": 0, "conduction_spin_splitting_coefficient_α_eV_Å": 0}, "ground_state": {"method": "r²SCAN+rVV10", "program": "dft", "energy_above_hull_meV_per_atom": 0, "magnetic_order": "none"}, "notes_on_the_results": {"notes": ["Without the coupling, neither edge is a threefold level that lies clear of the other bands, so no split-off energy is given."]}, "run_times": {"this_property": ["r²SCAN single point, 2 runs (6 atoms): 4 s (64 k-points) and 11 s (243 k-points) on 4 vCPUs.", "r²SCAN single point with band energies, 2 runs (6 atoms, 64 k-points): 5 s (bands at 14 k-points) and 17 s (bands at 56 k-points) on 4 vCPUs.", "r²SCAN+SOC single point with band energies (6 atoms, 64 k-points, with a search for the band edges over many further k-points): 6 s on 16 vCPUs (AMD EPYC).", "Together these used 4.1 vCPU-minutes."]}}